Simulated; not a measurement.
{"material": "amorphous N₃₆B₃₅Si₂₉ at 2.561 g/cm³", "nominal_atomic_percent": {"B": 35.0, "N": 36.0, "Si": 29.0}, "how_its_cells_were_made": "Learned potentials (NEPs) cooled 6 melts of about 100 atoms (starting temperature 3600 to 3900 K) at 7.8 to 34 K/ps, at the stated density. Of several coolings of each, the amorphous one of lowest energy was annealed by the learned potential PET-MAD. The amorphous ones were 3 from NEP89 and 1 from the NEP fitted to PBEsol. VASP, in r²SCAN+rVV10 without spin, then relaxed each glass's atoms at 0 K. Springs hindered gas molecules from forming while it was hot. The density is an input. So fast a quench leaves far more dangling bonds than a real film has, and the composition may really crystallise or unmix.", "cell": "Number 4 of 4. One cell's values scatter about the glass's.", "atoms_in_the_cell": {"B": 35, "N": 37, "Si": 29}, "structure": {"method": "A learned potential's quench, last relaxed in r²SCAN+rVV10 by our DFT code.", "cubic_cell_side_angstrom": 10.352, "positions_angstrom": {"B": [[5.08, 1.07, 8.2], [3.09, 6.71, 5.53], [7.87, 9.48, 6.99], [0.23, 8.9, 2.42], [0.6, 2.84, 4.1], [4.28, 3.89, 0.23], [1.19, 8.51, 10.01], [6.25, 5.46, 1.0], [1.08, 6.18, 2.17], [10.22, 6.78, 6.58], [2.11, 0.37, 5.22], [4.29, 7.05, 7.71], [1.36, 6.66, 8.51], [3.26, 8.9, 6.56], [2.15, 2.66, 6.1], [4.42, 9.79, 1.87], [1.31, 0.44, 3.78], [5.7, 0.51, 0.17], [6.17, 3.0, 0.47], [1.99, 5.99, 3.55], [9.06, 8.26, 10.21], [2.51, 4.81, 7.09], [4.05, 1.77, 1.25], [3.44, 2.94, 8.31], [5.09, 6.72, 9.7], [1.73, 6.28, 0.64], [2.07, 4.72, 4.71], [2.84, 4.93, 9.38], [2.28, 3.82, 1.12], [0.32, 1.27, 7.05], [2.26, 0.14, 0.74], [3.35, 8.85, 9.13], [0.19, 4.74, 1.83], [0.07, 7.44, 1.66], [8.34, 1.98, 0.12]], "N": [[0.63, 7.31, 7.52], [5.53, 4.29, 0.75], [3.98, 4.03, 9.13], [7.72, 8.73, 10.02], [3.42, 3.01, 1.0], [5.98, 0.43, 9.11], [8.69, 0.87, 9.65], [2.18, 5.5, 8.29], [1.37, 9.49, 3.09], [7.55, 5.24, 1.71], [3.09, 9.48, 7.86], [7.24, 8.11, 2.58], [3.71, 7.54, 6.52], [0.57, 1.58, 3.38], [9.35, 7.12, 0.7], [1.46, 7.12, 9.88], [3.43, 0.5, 1.54], [8.96, 2.32, 1.38], [2.86, 9.53, 5.35], [1.63, 3.35, 4.95], [5.82, 6.79, 0.6], [7.36, 2.98, 10.05], [0.82, 0.91, 8.42], [2.51, 5.1, 0.39], [10.23, 9.03, 9.83], [0.96, 0.83, 0.73], [2.69, 5.37, 5.82], [0.99, 3.55, 1.61], [2.4, 9.33, 10.2], [2.67, 3.39, 7.21], [5.55, 9.67, 0.98], [3.72, 1.57, 8.63], [4.32, 8.93, 3.0], [1.87, 1.25, 6.37], [4.27, 7.72, 9.03], [2.69, 7.09, 4.2], [5.46, 1.78, 0.81]], "Si": [[9.47, 4.17, 4.03], [6.64, 2.48, 3.84], [9.08, 5.42, 0.65], [9.4, 0.04, 6.03], [5.52, 1.35, 6.28], [7.56, 10.07, 8.84], [7.32, 2.82, 6.16], [4.44, 2.51, 4.52], [9.31, 5.02, 6.22], [8.05, 3.53, 2.37], [5.23, 5.36, 8.12], [5.77, 8.34, 3.87], [9.44, 2.99, 7.31], [2.42, 0.68, 7.97], [10.32, 0.36, 9.74], [2.79, 8.73, 3.81], [7.84, 7.58, 6.52], [10.12, 6.38, 3.58], [7.8, 6.39, 3.13], [6.57, 9.89, 5.46], [5.52, 4.26, 5.91], [8.69, 9.23, 3.11], [8.07, 0.75, 4.19], [6.35, 6.33, 4.96], [8.42, 4.12, 9.15], [6.6, 8.31, 0.9], [7.51, 5.61, 7.65], [0.27, 2.0, 1.75], [9.67, 8.2, 5.07]]}}, "density": {"method": "It's an input.", "g_per_cm3": 2.56}, "pressure": {"method": "The static pressure at that density, in r²SCAN+rVV10 by our DFT code.", "known_error": "It was within 1.5 GPa of VASP's in 19 films. It depends on the quench, and isn't a prediction of a deposited film's stress.", "gpa": 6.7}, "thermal_conductivity": {"method": "Calculated by the harmonic theory of Allen and Feldman, in r²SCAN+rVV10 without spin, by our plane-wave PAW DFT code. That relaxed the cell's atoms again at its volume, to 0.003 eV/Å, and found its force constants by perturbation theory, at 500 eV and the k-point (¼, ¼, ¼). They were interpolated to 4×4×4 wavevectors. The long-ranged forces of the Born charges are left out in this cell, where the filled and empty levels at that k-point, which may be a defect's, lie within 0.5 eV, and the levels there are smeared by 0.05 eV. A mode's diffusivity sums its couplings to the others by the heat flux, and we gave that sum's delta function a Gaussian's standard deviation of 1.8 meV, which is four spacings of the lower half of the modes. The modes have Bose–Einstein statistics, and the structure is frozen at every temperature. Anharmonicity, the long free paths of sound waves, any electrons' heat and a film's interfaces are left out.", "known_error": "It failed its check, and can read far too low. For 17 films of silicon nitride, silicon and carbon at room temperature, it gave a median 0.7 of the measured value, and 0.4 to 1.0 for eight in ten. It told them apart no better than one constant does. Hydrogenated silicon came out at a third of the measured value, and a bulk diamond-like carbon at under a tenth. Three carbon films read 0.8 to 1.5 at room temperature, and 0.4 to 0.9 at 100 K.", "at_300_k_w_per_m_k": 1.1, "along_x_y_and_z_at_300_k_w_per_m_k": [0.943, 1.35, 1.0], "by_temperature_w_per_m_k": {"100 K": 0.413, "150 K": 0.654, "200 K": 0.845, "250 K": 0.989, "300 K": 1.1, "400 K": 1.25, "500 K": 1.34, "600 K": 1.41}}, "notes_on_the_results": {"remarks": ["2 of the 6 melts ended with crystallites or stacked layers, and are left out."]}, "run_times": ["r²SCAN+rVV10 relaxation, perturbation theory and Allen–Feldman sums in our DFT code (101 atoms): 426 s on 16 vCPUs (AMD EPYC)."]}